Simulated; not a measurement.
{"formula": "Bi4Te3", "space_group": "R-3m", "property": "electron–phonon coupling and superconductivity", "method": {"name": "An attempt at harmonic phonons and their coupling to the electrons by linear response in PBEsol, with spin–orbit coupling", "program": "dft", "known_error": "In our tests on 11 heavy superconductors it gave 0.4 to 3.4 times the measured transition temperatures, and typically 0.8 times."}, "notes": ["It's in PBEsol since the DFT code's linear response in r²SCAN doesn't take spin–orbit coupling."], "caution": "Some of these results are doubtful; see the notes after them.", "values": {"electron_phonon_coupling_lambda": null, "superconducting_temperature_K": null}, "structure": {"cell": {"a": 4.449, "c": 42.437}, "sites": [["Bi", "6c", 0, 0, 0.1472], ["Bi", "6c", 0, 0, 0.2863], ["Te", "3a", 0, 0, 0], ["Te", "6c", 0, 0, 0.4205]], "relaxed_in": "r²SCAN+rVV10", "starting_structure": "a measured one from the Crystallography Open Database"}, "ground_state": {"method": "r²SCAN+rVV10", "program": "dft", "energy_above_hull_meV_per_atom": 0, "magnetic_order": "none"}, "notes_on_the_results": {"notes": ["No value is given. On its mesh of k-points, and without spin–orbit coupling, PBEsol gives it a gap of about 0.6 eV, so the linear response wasn't started. The crystal may be a semiconductor, or a semimetal whose small pockets that mesh misses.", "The run wasn't on the structure given, but on the one to which it relaxes again in PBEsol without dispersion forces or spin–orbit coupling.", "The remaining notes are on the crystal's structure and ground state.", "The ground state's bands, in r²SCAN+rVV10, touch or overlap only slightly, and that functional can close a real gap."]}, "run_times": {"this_property": ["PBEsol single point (7 atoms, 49 k-points): 5 s on 4 vCPUs (AMD EPYC).", "PBEsol relaxation, 2 runs (7 atoms): 11 s (169 k-points, 6 steps) and 14 s (100 k-points, 7 steps) on 4 vCPUs (AMD EPYC).", "Together these used 2.0 vCPU-minutes."]}}